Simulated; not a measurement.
{"step": "Ni(CO)4* → Ni(CO)3* + CO*", "covered_by": "C2H5*, 4 in the cell, or 4.3 a nm²", "face": "NiAl(110)", "about": "Part of a network of reactions for the thermal atomic layer deposition of NiAl on itself. The slab was cut from the crystal at rev-vdW-DF2's lattice (a = 2.881 Å), and is 6.2 Å thick, with its lowest 50% of atoms held and Al and Ni outermost. In rev-vdW-DF2 it had the lowest surface energy of 8 endings of 5 low-index faces that aren't polar, each in its smallest cell, at chemical potentials midway between those of the film's equilibria with its two neighbouring solids. In rev-vdW-DF2's tests of this slab with Cl, CO and an adatom, a finer k-mesh than the energies' moved an energy of adsorption by up to 0.02 eV (1.2%), a wider cell (where the site was the same) by 0.01 eV (1.1%), and more held layers by 0.04 eV (2.9%), where the percentages are of those energies' mean size.", "method": "Plane-wave PAW DFT in our DFT code. rev-vdW-DF2 made the structures and vibrations, from starts that learned potentials proposed, and r²SCAN+rVV10, optB88-vdW and RPBE are single points on those structures. optB88-vdW is close kin to rev-vdW-DF2, so their agreement shows little. RPBE has no dispersion, so it binds large fragments too weakly, to the slab and to each other. A star marks what is adsorbed. Energies are electronic, with no zero-point energy unless they say so. PET-MAD ran with D3 dispersion. The slab is Al32Ni32, with its lowest 32 atoms held, in a cell of 0.94 nm² by 25 Å, with a dipole correction. Its k-mesh is 2×2 shifted for structures and 3×3 for energies, which are extrapolated from a Gaussian smearing of 0.2 eV. Each energy had a search for lower electronic states. rev-vdW-DF2's also tested for a magnet, and the other methods have spin only where it found one. In a bond or a structure the slab's atoms are marked (s) and the layer's (l), and z is from the slab's highest atom under the layer alone. Atoms count as bonded within 1.22 times the sum of their covalent radii plus 0.1 Å, and hollows of different stacking aren't told apart. Wavenumbers are with the slab held still, so by the reduced mass the stretch of a bond to one of its atoms is too low, by up to about half where that atom is much the lighter. The layer is held still too, so the stretch of a heavy atom's bond to one of its light atoms can be several times too low. The layer's copies are spectators, and whatever the equation names is added to them. Every structure has that same count, which stay whole on the slab but are arranged anew, and its energy is taken against the layer alone, as its own search arranged it, which needn't be the lowest way. What is added can squeeze the spectators into the rest of a small cell, which can cost more than on a wide face at this coverage. Only a metal atom that is added, bare or in a complex, may bond to spectators, and not if one of its ligands is their like. Any other bond to one counts as another species, and so as another step. Whether such a layer would form, or last at a process's temperature, isn't tested here. Each reactant and product is at its lowest found, in a cell of its own with the whole layer. But Ni(CO)4* was sought by landing the free molecule, so a lower form may lie behind a barrier. A path may pass through such a form, and the values still count from the given one.", "the_layer_alone_in_rev-vdW-DF2": {"copies_by_their_bonds": {"C to 1 Al": 4}}, "search": "The learned potential PET-MAD began 18 scans and 40 guesses with the bonds half made, tried tops in 96 further arrangements of the spectators, and refined the lowest. Another search began from a low pose of Ni(CO)4* that DFT had relaxed. DFT tried only the lowest few paths, and a lower one may exist. Moves between sites, of the spectators too, are taken to be faster than the step.", "known_errors": ["Against 15 barriers of small molecules on Ru, Rh, Ir and NiAl, derived from measurements (three are those of functionals that match molecular beams, one of them RPBE), the mean absolute error was 0.41 eV (46% of the mean size) in rev-vdW-DF2, 0.50 (55%) in r²SCAN+rVV10, 0.35 (39%) in optB88-vdW and 0.16 (18%) in RPBE. On average rev-vdW-DF2 put the 7 from the gas 0.56 eV (77%) too low, the 5 splittings on the surface 0.29 eV (31%) too low and the 3 recombinations 0.28 eV (22%) too high. In rev-vdW-DF2, 29 differences between them of over 0.2 eV (0.87 on average) were 58% off, and 86% had the right sign. So rev-vdW-DF2 missed our pass mark (0.2 eV and 25%, with differences under 50% off and 85% right in sign). RPBE met it. Trends between faces are barely tested. No measured case had a halogen, a precursor or a large ligand, or was on Mo or a silicide.", "In all 26 whole reactions that were checked against tabulated enthalpies (of metal halides, carbonyls and RuO₄), all four methods put the way from the gaseous precursor to the film too far uphill, by a mean 1.6 to 1.9 eV a molecule (47% to 57% of the mean size). Their spread doesn't show this error, and how it's shared among the steps is unknown.", "That check is of clean faces. Among spectators only two values were checked, water's binding among O on Ru and CO's barrier to burning among O on Rh (with 0.44 of a layer, against the measured 0.5), and the mean absolute error was 0.18 eV (20% of the mean size) in rev-vdW-DF2, 0.33 (37%) in r²SCAN+rVV10, 0.18 (21%) in optB88-vdW and 0.27 (30%) in RPBE. These are too few for a pass.", "A lower arrangement may exist. A fragment that is no step's reactant has seldom had such a start.", "Of 161 random states and tops on covered faces, a search twice as long from another seed found one lower by over 0.1 eV for 29 (18%), by 1.12 eV at most, and only a higher one for 25. It found one for 1 of the 2 that had none.", "In 14 random cases with no spin in the narrower cells, VASP's r²SCAN+rVV10 gave the saddles' heights over their two ends within 0.008 eV of this program's on average (1.0% of their mean size), and 0.04 eV at worst."], "outcome": "The top is a saddle that was converged on DFT's forces, with a negative curvature along its mode. DFT relaxations from its two sides gave the structures before and after it. Those could stop at 0.05 eV/Å, so either may be a shelf and no true minimum.", "top_above_the_reactants_eV": {"covered": {"rev-vdW-DF2": 0.13, "r²SCAN+rVV10": 0.09, "optB88-vdW": 0.13, "RPBE": 0.17, "range": "0.08 eV, 62% of their mean size (0.04 eV without RPBE)"}, "clean": {"rev-vdW-DF2": 0.0, "r²SCAN+rVV10": 0.0, "optB88-vdW": 0.0, "RPBE": 0.0}}, "top_above_the_free_molecule_eV": {"covered": {"rev-vdW-DF2": -0.98, "r²SCAN+rVV10": -1.86, "optB88-vdW": -0.72, "RPBE": 1.7, "range": "3.56 eV, 271% of their mean size (1.14 eV without RPBE)", "signs": "differ, but only by RPBE's"}, "clean": {"rev-vdW-DF2": -1.73, "r²SCAN+rVV10": -2.12, "optB88-vdW": -1.66, "RPBE": -0.39}}, "rise_of_the_top_from_the_clean_face_eV": {"rev-vdW-DF2": 0.75, "r²SCAN+rVV10": 0.26, "optB88-vdW": 0.94, "RPBE": 2.1, "range": "1.84 eV, 182% of their mean size (0.68 eV without RPBE)", "signs": "agree"}, "rates": {"about": "By transition-state theory, at kT/h over the highest in free energy of the top and the two sides, with no tunnelling, diffusion or count of equivalent paths. Where two fragments meet, a constant is per site, and is to be multiplied by both coverages. The adsorbate's atoms vibrate harmonically on a rigid slab, with imaginary modes and those under 50 cm⁻¹ raised to that, which understates the entropy of what is loosely bound. They leave out the layer's own vibrations and the entropy of its arrangements. The products apart have no energy here, so no rise to them is counted.", "°C": [200, 300, 400], "forward": {"rev-vdW-DF2_zero_point_change_to_the_top_eV": 0.0, "rev-vdW-DF2_prefactor_over_the_top_at_300_°C_per_s": "2.1e+12", "log10_rate_constant_per_s": {"rev-vdW-DF2": [10.9, 11.2, 11.4], "r²SCAN+rVV10": [11.3, 11.5, 11.6], "optB88-vdW": [10.9, 11.2, 11.3], "RPBE": [10.5, 10.9, 11.1], "range": [0.8, 0.6, 0.5], "range_without_RPBE": [0.4, 0.3, 0.3]}}, "from_the_gas": {"about": "Of an ideal gas that is trapped at every collision, and then either leaves or takes this step, on 15 sites a nm². It assumes a free way to where the path begins, which may be a ready hole in the layer, so the real chance may be orders of magnitude lower.", "collisions_per_site_and_s_at_10_Pa": [6200.0, 5600.0, 5200.0], "log10_chance_per_collision_if_the_way_in_is_free": {"rev-vdW-DF2": [0.0, 0.0, -0.1], "r²SCAN+rVV10": [0.0, 0.0, 0.0], "optB88-vdW": [-0.1, -0.5, -1.1], "RPBE": [-24.9, -21.6, -19.2], "range": [24.9, 21.6, 19.2], "range_without_RPBE": [0.1, 0.5, 1.1]}}}, "in_rev-vdW-DF2": {"apart": {"Ni(CO)4*": "Ni to 2 Al and 2 Ni; C to 1 Ni (×2)"}, "along_the_path": {"before": {"eV_against_the_top_on_the_structures_mesh": -0.01, "parting_Ni1–C4_Å": 2.16, "bonded": "Ni to 2 Al and 2 Ni; C to 1 Ni (×2)"}, "top": {"eV_against_the_top_on_the_structures_mesh": 0.0, "parting_Ni1–C4_Å": 2.37, "bonded": "Ni to 2 Al and 2 Ni; C to 1 Ni (×2)"}, "after": {"eV_against_the_top_on_the_structures_mesh": -0.17, "parting_Ni1–C4_Å": 3.02, "bonded": "Ni to 2 Al and 2 Ni; C to 1 Al and 2 Ni; C to 1 Ni"}}, "at_the_top": {"bonds_to_the_slab_Å": {"Ni1–Ni(s)": [2.51, 2.53], "Ni1–Al(s)": [2.62, 2.82], "C4–Ni(s)": [1.77], "C6–Ni(s)": [1.81]}, "own_bonds_Å": {"Ni1–C2": 1.8, "C2–O3": 1.15, "C4–O5": 1.18, "Ni1–C6": 2.0, "C6–O7": 1.18, "Ni1–C8": 1.8, "C8–O9": 1.15}, "bader_charge_e": -1.06, "bader_charges_e": {"Ni1": 0.19, "C2": 0.95, "O3": -1.11, "C4": 0.65, "O5": -1.12, "C6": 0.73, "O7": -1.12, "C8": 0.88, "O9": -1.11}, "work_function_eV": {"the_layer_alone": 4.59, "with_it": 4.5}, "wavenumbers_cm-1": "45i 60 77 95 104 108 130 143 146 153 247 276 285 357 367 378 394 421 423 441 453 474 516 1811 1821 1971 2013", "to_the_nearest_spectators_Å": ["O7–H(l) 2.20", "C2–H(l) 2.41", "O5–H(l) 2.50"], "structure_Å": "Ni1 0.00 0.00 1.63; C2 -0.91 0.75 3.00; O3 -1.40 1.00 4.01; C4 1.36 1.92 1.36; O5 1.76 2.34 2.39; C6 -1.25 -1.55 1.61; O7 -1.65 -2.06 2.59; C8 1.28 -0.87 2.55; O9 1.89 -1.43 3.35; Al(s) 1.44 -1.08 -0.28; Al(s) -1.73 1.15 -0.28; Ni(s) -1.14 -1.33 -0.19; Ni(s) 0.84 1.43 -0.26; H(l) -3.84 -1.88 2.53; H(l) -0.62 3.14 3.05; H(l) 4.22 1.99 2.60"}}, "notes": ["The clean face's top is no saddle.", "In RPBE the reactant lies above the free molecule at this structure, so barriers and rates from that state mean little there."], "doubts": ["The barrier to getting through the layer from the gas has no estimate here, and may be what limits this step."], "run_times": ["a search for a fragment's layers with the learned potential PET-MAD (148 atoms): 3,799 s on 16 vCPUs (AMD EPYC).", "anneals by molecular dynamics, and relaxations with a learned potential, and not DFT (92 atoms): 138 s on one shared H100.", "relaxations with a learned potential, and not DFT (92 atoms): 2 s on one shared H100.", "rev-vdW-DF2 relaxation of a slab in our DFT code, 5 runs (92 atoms): 101 to 171 s each on 16 vCPUs (AMD EPYC).", "rev-vdW-DF2 single point on a slab in our DFT code, with a search for lower electronic states, 3 runs (92 to 101 atoms): 18 to 186 s each on 16 vCPUs (AMD EPYC).", "a search for a fragment's poses with the learned potential PET-MAD (73 atoms): 738 s on 16 vCPUs (AMD EPYC).", "a search for a step's saddles with the learned potential PET-MAD, 3 runs (73 to 101 atoms): 2,204 to 2,562 s each on 16 vCPUs (AMD EPYC, Intel Xeon).", "a search for a fragment's poses among spectators with the learned potential PET-MAD (101 atoms): 1,452 s on 16 vCPUs (Intel Xeon).", "rev-vdW-DF2 search for a saddle and its ends in our DFT code, with the learned potential PET-MAD choosing the steps, 2 runs (101 atoms): 573 to 1,673 s each on 16 vCPUs (AMD EPYC, Intel Xeon).", "r²SCAN+rVV10 single point on a slab in our DFT code, with a search for lower electronic states, 2 runs (92 to 101 atoms): 90 to 107 s each on 16 vCPUs (AMD EPYC).", "optB88-vdW single point on a slab in our DFT code, with a search for lower electronic states, 2 runs (92 to 101 atoms): 30 to 235 s each on 16 vCPUs (AMD EPYC, Intel Xeon).", "RPBE single point on a slab in our DFT code, with a search for lower electronic states, 2 runs (92 to 101 atoms): 21 to 32 s each on 16 vCPUs (AMD EPYC).", "rev-vdW-DF2 force constants of an adsorbate by finite differences in our DFT code, 2 runs (101 atoms): 400 to 768 s each on 16 vCPUs (AMD EPYC)."]}